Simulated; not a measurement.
{"formula": "KNa2ScBr6", "space_group": "R3", "property": "effective masses", "method": {"name": "r²SCAN+rVV10 without spin–orbit coupling or phonons, as the bare bands' conductivity masses, averaged over each edge's carriers at 300 K", "program": "The DFT code and BoltzTraP2 26.3.1"}, "notes": ["A carrier's mass is the harmonic mean over directions.", "The distance to the next band is the least at one k-point, among the states within 0.1 eV of the edge.", "Coordinates of k are in the reciprocal axes of the conventional cell.", "The remaining notes are on the crystal's structure and ground state.", "The gap of a halide in r²SCAN+rVV10 is typically 25 to 35% too narrow, by our tests."], "caution": "Some of these results are doubtful; see the notes after them.", "values": {"electron_mass_mₑ": 23, "electron_masses_by_direction_mₑ": {"in the ab plane": 28, "along c": 17}, "electron_density_of_states_mass_mₑ": 23, "effective_density_of_conduction_states_at_300_K_per_cm3": 2.7e+21, "conduction_bottom_at": "Γ", "distance_to_the_next_conduction_band_eV": 0.01, "hole_mass_mₑ": 15, "hole_masses_by_direction_mₑ": {"in the ab plane": 20, "along c": 9.7}, "hole_density_of_states_mass_mₑ": 23, "effective_density_of_valence_states_at_300_K_per_cm3": 2.8e+21, "valence_top_at": "near k = (0.44, −0.19, 0.49)", "distance_to_the_next_valence_band_eV": 0.0}, "structure": {"cell": {"a": 7.304, "c": 19.949}, "sites": [["K", "3a", 0, 0, 0], ["Na", "3a", 0, 0, 0.1911], ["Na", "3a", 0, 0, 0.7066], ["Sc", "3a", 0, 0, 0.5154], ["Br", "9b", 0.0327, 0.3583, 0.1087], ["Br", "9b", 0.0657, 0.702, 0.2645]], "relaxed_in": "r²SCAN+rVV10", "starting_structure": "a calculated one from the Alexandria database"}, "ground_state": {"method": "r²SCAN+rVV10", "program": "dft", "energy_above_hull_meV_per_atom": 35, "magnetic_order": "none"}, "notes_on_the_results": {"notes": ["The valence band comes within 0.02 eV of its top at Γ too."], "on_the_method": {"known_error": "We have no test on bands as narrow as its electrons' and holes', whose masses depend strongly on the functional, and whose real carriers often hop as small polarons."}}, "run_times": {"this_property": ["r²SCAN+rVV10 single point with band energies, 5 runs (10 atoms, 50 k-points): from 8 s (bands at 40 k-points) to 32 s (bands at 320 k-points) on 16 vCPUs (Intel Xeon), summing to 1.9 min.", "r²SCAN+rVV10 single point with band energies (10 atoms, 50 k-points, bands at 1 k-point): 14 s on 4 vCPUs (Intel Xeon).", "BoltzTraP2, band interpolation and Boltzmann transport (10 atoms, 11 bands, 418 irreducible k-points): 7 s on 4 vCPUs (AMD EPYC).", "Together these used 31 vCPU-minutes."]}}